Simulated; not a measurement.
{"formula": "Ag2GaAlO4", "space_group": "P-3m1", "property": "point defect", "of": {"defect": "Ag on Ga's site"}, "method": {"name": "HSE06 supercell at one k-point, with the atoms held where r²SCAN left them after a search in PBEsol, and corrected for its size", "program": "VASP 6.6.1, with our DFT code for the band gap and the permittivities, and pydefect 0.10.1 for the correction", "known_error": "This sort of defect wasn't checked systematically, but donors' levels deeper than 0.1 eV were 0.3 eV from measured ones on average, and anion vacancies' 0.5 eV."}, "notes": ["Charges from +2 to −4 were calculated, in a supercell of 96 atoms whose images lie 10.2 Å apart. There, at one mean-value k-point, away from Γ, VASP relaxed 25 defect structures with PBEsol, and then, with r²SCAN, the best at each charge that the defect held. A relaxation stops, often at its first step in the second functional, once it is predicted to gain under 4 meV more in the first or 8 meV in the second, and that gain is counted. One that runs out of steps may have up to 50 meV left. The size correction (after Kumagai and Oba) uses a static permittivity of 8.2 to 11.4 by axis.", "VASP then ran HSE06 on five of the defect's structures and on the perfect cell, with the atoms held. Those are the states that were stable in r²SCAN or might become so, with any other spin that lay lowest in PBEsol but that neither of the two could hold, and the hybrid hasn't tested any other charge. The valence-band top is the perfect cell's highest level, moved by r²SCAN's step from its k-point to the true top, and the gap of 2.4 eV is HSE06's by our DFT code.", "Where Ag has a partly filled d or f shell, its levels are less sure, since its structures and spins come from semilocal functionals, and a hybrid too can misplace such a shell.", "Each charge's spin was chosen at a k-point that splits degenerate levels, and in PBEsol unless another came close there, so a higher one may be the true one. Only the nearest neighbours are listed, so longer bonds may be left out.", "The remaining notes are on the crystal's structure and ground state.", "r²SCAN puts Cu's and Ag's filled d levels too high, so such a compound's gap is typically 0.8 to 1.5 eV too narrow, and can close."], "caution": "Some of these results are doubtful; see the notes after them.", "values": {"host_band_gap_eV": 2.42, "stable_charges": [1, 0, -1], "transition_levels": [{"charges": "+1/0", "above_valence_band_eV": 0.2, "below_conduction_band_eV": 2.23}, {"charges": "0/-1", "above_valence_band_eV": 1.51, "below_conduction_band_eV": 0.91}]}, "structure": {"cell": {"a": 2.931, "c": 12.349}, "sites": [["Ag", "2d", "1/3", "2/3", 0.253], ["Ga", "1a", 0, 0, 0], ["Al", "1b", 0, 0, 0.5], ["O", "2d", "1/3", "2/3", 0.0827], ["O", "2d", "1/3", "2/3", 0.4238]], "relaxed_in": "r²SCAN", "starting_structure": "a calculated one from the Open Quantum Materials Database"}, "ground_state": {"method": "r²SCAN", "program": "our DFT code", "energy_above_hull_meV_per_atom": 8, "magnetic_order": "none"}, "notes_on_the_results": {"notes": ["As the Fermi level rises through the gap, the defect's charge goes from +1 to 0, then −1. (+1/0) lies 0.20 eV above the valence-band top and 2.23 eV below the conduction-band bottom. (0/−1) lies 1.51 eV above the valence-band top and 0.91 eV below the conduction-band bottom.", "Counting from the valence-band top, the study from r²SCAN's energies, in the same gap, has (+2/+1) at 0.36 eV; (+1/0) at 0.72 eV; (0/−1) at 1.80 eV.", "At a charge of −1, with one unpaired electron and 48% of the atoms' spin on one Ag, it has 6 O at 2.14 to 2.32 Å, where Ga had 6 O at 1.98 Å. At a charge of 0, with two unpaired electrons and 37% of the atoms' spin on one Ag, it has 6 O at 2.13 Å, where Ga had 6 O at 1.98 Å. At a charge of +1, with one unpaired electron and 71% of the atoms' spin on one Ag and two O, it has 6 O at 2.05 to 2.15 Å, where Ga had 6 O at 1.98 Å.", "HSE06 often makes so wide a gap too narrow, by a few tenths of an eV or, in the widest, by over 2 eV, so levels may lie further from one edge or both than is given, and one just inside the true gap may be missed."]}, "run_times": {"this_property": ["Our DFT code, r²SCAN single point (8 atoms, 128 k-points): 5 s on 4 vCPUs (AMD EPYC).", "Our DFT code, HSE06 single point with band energies (8 atoms, 225 k-points, bands at 3 k-points): 62 s on 16 vCPUs (AMD EPYC).", "Our DFT code, r²SCAN single point with band energies (8 atoms, 225 k-points, bands at 4 k-points): 7 s on 4 vCPUs (AMD EPYC).", "Our DFT code, r²SCAN DFPT Γ-point phonons, permittivity and Born charges with their ground state (8 atoms, 225 k-points, further k-points of its own for the field's response): 18 s on 16 vCPUs (AMD EPYC).", "pydefect, finite-size charge corrections, 27 runs: 2 to 4 s each on 4 vCPUs, summing to 68 s.", "Its runs, timed or not, include those on the perfect crystal, and the semilocal search for the defect's structures."]}}